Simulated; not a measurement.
{"formula": "Na2GeS3", "space_group": "P2_1/c", "property": "phonon spectrum", "method": {"name": "harmonic phonons by finite displacements in r²SCAN", "program": "The DFT code for the forces and phonopy 4.13 for the interpolation, with our own scripts for the force constants and sums", "known_error": "In our tests of r²SCAN on insulators without moments, the highest optical frequency at Γ, without any longitudinal shift, was typically 1.3% from the measured one (91 crystals) and the entropy at 298 K 1.2% (62), with nine in ten within about 6 and 4%, but one soft polar mode was 30% too low."}, "notes": ["The force constants are from frozen waves at 8 distinct wavevectors, on a superlattice that is at least 11 Å across.", "The LO–TO splitting is from Born charges and ε∞ found by perturbation theory with r²SCAN.", "The optical frequencies at Γ are without the shift of the longitudinal modes.", "The sums over the modes are given whether or not the crystal survives to each temperature, and leave out anharmonicity and thermal expansion.", "An instability between the calculated wavevectors could be missed, as could a weak one to a uniform strain.", "The Debye temperature is that of a Debye spectrum with the same mean frequency, and can lie far from the usual one, which rests on the sound waves.", "The dispersion's lines are in the reciprocal axes of the conventional cell, and run from Γ up to the wave that doubles the primitive cell. A point with * is interpolated, which is least sure for the lowest branches, and can make a real mode imaginary. At ζ = 0 the longitudinal modes have their shift for that direction.", "Wavevectors q are in the reciprocal axes of the conventional cell.", "The remaining notes are on the crystal's structure and ground state.", "The gap in r²SCAN is typically 20 to 30% too narrow, by our tests."], "caution": "The crystal's structure or ground state is in some doubt; see the notes after the results.", "structure": {"cell": {"a": 6.878, "b": 15.345, "c": 5.821, "beta": 113.61}, "sites": [["Na", "4e", 0.0499, 0.1671, 0.0155], ["Na", "4e", 0.2804, 0.5312, 0.1645], ["Ge", "4e", 0.4503, 0.1708, 0.6468], ["S", "4e", 0.115, 0.1435, 0.5485], ["S", "4e", 0.326, 0.5671, 0.6717], ["S", "4e", 0.4805, 0.6925, 0.1996]], "relaxed_in": "r²SCAN", "starting_structure": "a calculated one from the Materials Project"}, "values": {"has_imaginary_modes": false, "highest_frequency_cm-1": 453, "optical_frequencies_at_gamma_cm-1": [31, 35, 41, 47, 61, 75, 76, 88, 89, 95, 96, 98, 99, 100, 101, 105, 111, 112, 118, 118, 120, 120, 130, 135, 137, 137, 139, 142, 142, 151, 163, 164, 166, 167, 172, 172, 173, 174, 179, 180, 181, 185, 189, 189, 190, 197, 203, 210, 215, 217, 222, 231, 237, 318, 319, 362, 363, 365, 366, 382, 382, 393, 408, 410, 414, 418, 423, 428, 429], "highest_longitudinal_frequency_at_gamma_cm-1": 453, "frequencies_at_zone_boundary_cm-1": {"q = (0, 1/2, 0)": [19, 19, 24, 24, 42, 42, 46, 46, 77, 77, 90, 90, 91, 91, 98, 98, 102, 102, 108, 108, 116, 116, 119, 119, 126, 126, 132, 132, 140, 140, 143, 143, 159, 159, 164, 164, 170, 170, 172, 172, 177, 177, 181, 181, 187, 187, 194, 194, 199, 199, 214, 214, 227, 227, 238, 238, 319, 319, 362, 362, 366, 366, 382, 382, 408, 408, 414, 414, 425, 425, 432, 432], "q = (1/2, 0, 0)": [33, 37, 49, 53, 60, 63, 67, 73, 77, 79, 82, 84, 87, 89, 92, 99, 100, 102, 106, 111, 112, 117, 117, 122, 122, 122, 130, 132, 137, 140, 141, 152, 153, 159, 160, 161, 165, 167, 172, 176, 182, 182, 183, 185, 189, 190, 191, 192, 205, 208, 209, 211, 216, 220, 224, 227, 318, 319, 361, 363, 364, 364, 378, 379, 387, 394, 414, 416, 433, 438, 441, 448], "q = (1/2, 1/2, 0)": [42, 42, 44, 44, 62, 62, 70, 70, 78, 78, 82, 82, 90, 90, 98, 98, 103, 103, 104, 104, 113, 113, 119, 119, 121, 121, 134, 134, 135, 135, 150, 150, 156, 156, 160, 160, 167, 167, 172, 172, 181, 181, 186, 186, 190, 190, 194, 194, 204, 204, 212, 212, 217, 217, 225, 225, 319, 319, 362, 362, 364, 364, 378, 378, 390, 390, 415, 415, 435, 435, 445, 445], "q = (1/2, 1/2, 1/2)": [59, 59, 63, 63, 70, 70, 71, 71, 79, 79, 86, 86, 101, 101, 104, 104, 110, 110, 116, 116, 120, 120, 122, 122, 126, 126, 134, 134, 140, 140, 144, 144, 153, 153, 155, 155, 170, 170, 172, 172, 174, 174, 180, 180, 181, 181, 191, 191, 211, 211, 216, 216, 225, 225, 225, 225, 343, 343, 344, 344, 379, 379, 382, 382, 401, 401, 405, 405, 429, 429, 430, 430], "q = (1/2, 0, 1/2)": [59, 59, 62, 62, 70, 70, 73, 73, 78, 78, 86, 86, 97, 97, 105, 105, 111, 111, 114, 114, 120, 120, 124, 124, 128, 128, 136, 136, 140, 140, 144, 144, 152, 152, 156, 156, 170, 170, 171, 171, 173, 173, 177, 177, 182, 182, 197, 197, 209, 209, 214, 214, 223, 223, 228, 228, 343, 343, 345, 345, 379, 379, 382, 382, 401, 401, 405, 405, 428, 428, 430, 430], "q = (0, 0, 1/2)": [62, 62, 63, 63, 67, 67, 75, 75, 79, 79, 83, 83, 97, 97, 102, 102, 108, 108, 115, 115, 120, 120, 126, 126, 128, 128, 138, 138, 141, 141, 144, 144, 151, 151, 156, 156, 169, 169, 170, 170, 176, 176, 180, 180, 184, 184, 196, 196, 208, 208, 213, 213, 222, 222, 230, 230, 344, 344, 347, 347, 379, 379, 380, 380, 399, 399, 401, 401, 429, 429, 431, 431], "q = (0, 1/2, 1/2)": [62, 62, 63, 63, 69, 69, 72, 72, 79, 79, 84, 84, 96, 96, 102, 102, 113, 113, 115, 115, 119, 119, 123, 123, 130, 130, 133, 133, 142, 142, 143, 143, 153, 153, 156, 156, 169, 169, 171, 171, 177, 177, 182, 182, 183, 183, 189, 189, 210, 210, 214, 214, 226, 226, 226, 226, 345, 345, 346, 346, 379, 379, 380, 380, 399, 399, 401, 401, 429, 429, 430, 430]}, "dispersion_cm-1": {"(ζ, 0, 0)": {"ζ = 0": [0, 0, 0, 31, 35, 41, 47, 61, 76, 80, 88, 89, 95, 97, 98, 99, 100, 105, 105, 112, 113, 118, 119, 120, 120, 130, 135, 137, 139, 141, 142, 142, 151, 164, 164, 166, 168, 172, 172, 173, 174, 179, 180, 181, 185, 189, 189, 190, 203, 210, 212, 215, 217, 222, 231, 244, 318, 321, 362, 363, 365, 366, 382, 382, 393, 410, 414, 415, 418, 423, 429, 453], "ζ = 1/4*": [22, 24, 43, 47, 52, 55, 56, 61, 76, 79, 82, 86, 88, 93, 96, 101, 102, 104, 104, 112, 114, 116, 120, 120, 125, 126, 130, 132, 135, 141, 143, 148, 153, 159, 159, 165, 165, 170, 173, 176, 180, 181, 182, 184, 185, 188, 189, 190, 207, 209, 211, 214, 217, 222, 227, 234, 318, 320, 362, 363, 365, 365, 380, 381, 389, 400, 413, 416, 427, 430, 437, 451], "ζ = 1/2": [33, 37, 49, 53, 60, 63, 67, 73, 77, 79, 82, 84, 87, 89, 92, 99, 100, 102, 106, 111, 112, 117, 117, 122, 122, 122, 130, 132, 137, 140, 141, 152, 153, 159, 160, 161, 165, 167, 172, 176, 182, 182, 183, 185, 189, 190, 191, 192, 205, 208, 209, 211, 216, 220, 224, 227, 318, 319, 361, 363, 364, 364, 378, 379, 387, 394, 414, 416, 433, 438, 441, 448]}, "(0, ζ, 0)": {"ζ = 0": [0, 0, 0, 31, 37, 41, 47, 61, 75, 77, 89, 92, 95, 96, 98, 99, 101, 101, 105, 111, 112, 118, 118, 120, 120, 130, 135, 137, 137, 139, 142, 142, 151, 163, 164, 166, 167, 172, 172, 173, 174, 179, 180, 181, 185, 189, 189, 197, 199, 203, 214, 215, 222, 231, 237, 239, 318, 319, 362, 363, 365, 366, 382, 383, 408, 410, 413, 414, 423, 428, 429, 433], "ζ = 1/4*": [10, 13, 22, 27, 34, 43, 47, 56, 75, 78, 89, 90, 93, 95, 97, 99, 101, 102, 105, 110, 115, 116, 118, 120, 122, 130, 134, 134, 139, 141, 143, 143, 153, 163, 163, 165, 168, 171, 172, 173, 175, 179, 180, 181, 186, 189, 190, 197, 198, 201, 214, 215, 224, 230, 237, 239, 318, 319, 362, 363, 365, 366, 382, 383, 408, 409, 413, 414, 423, 426, 430, 432], "ζ = 1/2": [19, 19, 24, 24, 42, 42, 46, 46, 77, 77, 90, 90, 91, 91, 98, 98, 102, 102, 108, 108, 116, 116, 119, 119, 126, 126, 132, 132, 140, 140, 143, 143, 159, 159, 164, 164, 170, 170, 172, 172, 177, 177, 181, 181, 187, 187, 194, 194, 199, 199, 214, 214, 227, 227, 238, 238, 319, 319, 362, 362, 366, 366, 382, 382, 408, 408, 414, 414, 425, 425, 432, 432]}, "(0, 0, ζ)": {"ζ = 0": [0, 0, 0, 31, 35, 41, 47, 61, 76, 77, 88, 89, 95, 96, 98, 99, 100, 101, 105, 112, 112, 118, 119, 120, 120, 130, 135, 137, 138, 139, 142, 142, 151, 164, 164, 166, 167, 172, 172, 173, 174, 180, 181, 181, 185, 189, 190, 195, 203, 210, 215, 217, 222, 226, 231, 242, 318, 328, 362, 365, 366, 382, 382, 382, 393, 409, 410, 414, 418, 423, 429, 432], "ζ = 1/4*": [35, 35, 45, 48, 55, 57, 61, 66, 76, 81, 92, 93, 94, 97, 97, 102, 106, 107, 108, 112, 113, 117, 118, 120, 125, 127, 133, 134, 135, 143, 146, 151, 154, 156, 157, 163, 169, 169, 170, 173, 174, 177, 178, 185, 186, 190, 191, 197, 204, 210, 214, 219, 220, 222, 230, 237, 326, 332, 359, 361, 370, 381, 381, 383, 393, 406, 406, 407, 424, 426, 429, 431], "ζ = 1/2": [62, 62, 63, 63, 67, 67, 75, 75, 79, 79, 83, 83, 97, 97, 102, 102, 108, 108, 115, 115, 120, 120, 126, 126, 128, 128, 138, 138, 141, 141, 144, 144, 151, 151, 156, 156, 169, 169, 170, 170, 176, 176, 180, 180, 184, 184, 196, 196, 208, 208, 213, 213, 222, 222, 230, 230, 344, 344, 347, 347, 379, 379, 380, 380, 399, 399, 401, 401, 429, 429, 431, 431]}}, "density_of_states": {"bin_width_cm-1": 25, "percent_of_modes": [0, 3, 7, 10, 13, 10, 12, 11, 8, 3, 0, 0, 1, 2, 4, 6, 4, 5, 0]}, "mean_frequency_cm-1": 193, "mean_frequency_by_element_cm-1": {"Na": 137, "Ge": 210, "S": 225}, "debye_temperature_of_the_mean_frequency_K": 371, "widest_gap_cm-1": 72, "branch_groups": [{"branches": 56, "range_cm-1": [0, 246], "kinetic_energy_percent": {"Na": 43, "S": 43, "Ge": 15}}, {"branches": 16, "range_cm-1": [318, 453], "kinetic_energy_percent": {"S": 76, "Ge": 24}}], "zero_point_energy_meV_per_atom": 35.9, "vibrational_free_energy_meV_per_atom": {"50 K": 35, "100 K": 31, "200 K": 13, "298 K": -16, "600 K": -146, "1000 K": -377}, "vibrational_entropy_J_per_K_mol_atoms": {"50 K": 3.7, "100 K": 11.3, "200 K": 23.7, "298 K": 32.4, "600 K": 49.0, "1000 K": 61.6}, "isochoric_heat_capacity_J_per_K_mol_atoms": {"50 K": 7.2, "100 K": 14.6, "200 K": 20.7, "298 K": 22.8, "600 K": 24.4, "1000 K": 24.7}, "isochoric_specific_heat_at_298_K_J_per_g_K": 0.636, "mean_on_site_force_constant_N_per_m": {"Na": 28, "Ge": 270, "S": 125}, "rms_displacement_along_one_axis_at_298_K_Å": {"Na": 0.172, "Ge": 0.112, "S": 0.134}, "rms_displacement_along_one_axis_at_0_K_Å": {"Na": 0.079, "Ge": 0.044, "S": 0.06}, "rms_displacement_by_axis_at_298_K_Å": {"Na": {"a": 0.176, "b": 0.17, "c": 0.168}, "Ge": {"a": 0.114, "b": 0.112, "c": 0.109}, "S": {"a": 0.136, "b": 0.13, "c": 0.129}}}, "ground_state": {"method": "r²SCAN", "program": "dft", "energy_above_hull_meV_per_atom": 0, "magnetic_order": "none"}, "notes_on_the_results": {"notes": ["The zone's boundary is listed only where a wave doubles the cell. The softest mode there has 46% of its kinetic energy on S, 32% on Ge and 21% on Na.", "The remaining notes are on the crystal's structure and ground state.", "Learned potentials relaxed some other structures of this formula and put them higher, and DFT didn't calculate them, so one may still be lower."]}, "run_times": {"this_property": ["r²SCAN single point, 163 runs: from 10 s (24 atoms, 48 k-points) to 58 s (48 atoms, 24 k-points) on 16 vCPUs, summing to 63 min.", "r²SCAN DFPT permittivity and Born charges with their ground state (24 atoms, 20 k-points, further k-points of its own for the field's response): 36 s on 16 vCPUs (AMD EPYC).", "phonopy, phonon spectrum and thermal properties from given force constants (24 atoms): 5 s on 4 vCPUs (AMD EPYC).", "phonopy, phonon density of states from given force constants (24 atoms): 2 s on 4 vCPUs (AMD EPYC).", "phonopy, phonon dispersion from given force constants (24 atoms): 1 s on 4 vCPUs (AMD EPYC).", "Together these used 17 vCPU-hours."]}}